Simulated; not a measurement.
{"formula": "Nb2MoSe2S4", "space_group": "Cm", "property": "orbital make-up of the electronic states", "method": {"name": "r²SCAN+rVV10, with Löwdin's projections of the states", "program": "our DFT code", "known_error": "In our tests on 61 crystals, our DFT code and VASP agreed within 0.05 eV on a centre and 1 point on a share nine times in ten, but another choice of orbitals often changes a share by 10 to 60% of itself, and typically moves a centre by 0.1 eV, or by 0.3 for an early metal's d and 0.7 for a metal's p."}, "notes": ["Our DFT code projects the states on free atoms' orbitals, made orthogonal by Löwdin's method, and our own script averages over energy, so counts and shares are approximate.", "A shell's centre is the mean energy of the middle 80% of its filled states, over all its element's atoms, and its marks are the means around their 10% and 90% points. Its count includes its share of the bonds, so a formally empty shell has one too.", "Energies are from the Fermi level, and states are counted down to −17 eV. A shell may have gaps between its marks, so its centre is a mean and needn't be a level. Weight in a distant band can pull a mark far out, and the centre too.", "Densities of states are of both spins, and are converged to about 5%, except beside narrow peaks and in dips. Those at the Fermi level are averaged over about 0.1 eV, so beside a steep edge they take in its tail.", "The rest of the states lies in shells that aren't named, such as most elements' outer s, or in no orbital, as between the atoms. Most metals' empty p shells aren't projected on, so their neighbours' counts and shares take in part of that weight.", "These states are calculated without spin–orbit coupling, which would split Se 4p."], "caution": "The crystal's structure or ground state is in some doubt; see the notes after the results.", "values": {"filled_shells": {"Nb 4d": {"electrons_per_atom": 4.0, "centre_eV": null, "lower_mark_eV": null, "upper_mark_eV": -0.5}, "Mo 4d": {"electrons_per_atom": 5.2, "centre_eV": -2.66, "lower_mark_eV": null, "upper_mark_eV": -0.5}, "Se 4p": {"electrons_per_atom": 4.2, "centre_eV": -3.17, "lower_mark_eV": -5.4, "upper_mark_eV": -1.1}, "S 3p": {"electrons_per_atom": 4.4, "centre_eV": -3.16, "lower_mark_eV": -5.2, "upper_mark_eV": -1.4}}, "states_at_the_fermi_level_per_eV_per_atom": 0.21, "mean_states_per_eV_per_atom_in_ranges_from_the_fermi_level": {"−1.5 to 0 eV": 0.51, "−0.3 to 0 eV": 0.18, "0 to 0.3 eV": 0.45, "0 to 1.5 eV": 0.15}, "shares_at_the_fermi_level_percent": {"Nb 4d": 66, "S 3p": 17, "Mo 4d": 8, "Se 4p": 4, "the rest": 5}, "states_at_the_fermi_level_per_eV_per_atom_of_its_element": {"Nb 4d": 0.63, "Mo 4d": 0.16, "Se 4p": 0.035, "S 3p": 0.082}}, "structure": {"cell": {"a": 5.771, "b": 3.328, "c": 18.847, "beta": 95.9}, "sites": [["Nb", "2a", 0, 0, 0], ["Nb", "2a", 0.4358, 0, 0.3295], ["Mo", "2a", 0.2168, 0, 0.6629], ["Se", "2a", 0.8541, 0, 0.5751], ["Se", "2a", 0.9131, 0, 0.7507], ["S", "2a", 0.0761, 0, 0.2462], ["S", "2a", 0.1318, 0, 0.4129], ["S", "2a", 0.304, 0, 0.9165], ["S", "2a", 0.3597, 0, 0.0832]], "relaxed_in": "r²SCAN+rVV10", "starting_structure": "a calculated one from the Alexandria database"}, "ground_state": {"method": "r²SCAN+rVV10", "program": "our DFT code", "energy_above_hull_meV_per_atom": 12, "magnetic_order": "antiferromagnetic"}, "notes_on_the_results": {"notes": ["Part of Nb 4d lies far down, among the s bands, which pull its lower mark down to −9.3 eV, and can pull its centre too, which comes out at −3.31 eV, so neither is given as a value.", "Part of Mo 4d lies far down, among the s bands, which pull its lower mark down to −7.2 eV, so that isn't given as a value.", "Within 1.5 eV of the Fermi level the density of states, per eV and atom and averaged over about 0.1 eV, is highest (0.91) at the lower end of that range. Within 1.5 eV of the Fermi level it is lowest (0.013) at +1.30 eV.", "The remaining notes are on the crystal's structure and ground state.", "The crystal's structure is within 0.1 Å of space group R3m.", "The crystal's relaxation began in space group P3m1 with 9 atoms in the primitive cell, and didn't keep that symmetry.", "DFT often gives a metal weak moments that the real one lacks, so this one's may not be real."]}, "run_times": {"this_property": ["Our DFT code, r²SCAN+rVV10 single point with density of states (36 atoms, 484 k-points, 2,400-point k-mesh for the density of states, spin-polarised): 45 min on 32 vCPUs (AMD EPYC)."]}}